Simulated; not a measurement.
{"formula": "Tl3US4", "space_group": "Cmmm", "property": "refractive index and optical absorption", "method": {"name": "r²SCAN+rVV10 by independent particles, moved to HSE06's gap, without excitons, local fields, phonons or spin–orbit coupling", "program": "dft", "known_error": "In our test on PbTe, whose gap spin–orbit coupling nearly closes, this method falsely made it a solar cell of 28% efficiency."}, "notes": ["Spin–orbit coupling, which is left out, splits a partly filled f shell, and may change the gap and this spectrum markedly.", "The onsets share the error of HSE06's gap. We have no test on such magnets, and in our tests on four magnetic dioxides of actinides HSE06 missed the measured gap by 0.3 eV on average.", "The remaining notes are on the crystal's structure and ground state.", "A partly filled 5f shell has several states in r²SCAN, and a calculation can end in one that is up to 0.1 eV per atom above the lowest, with another gap and another ranking of the magnetic orders.", "The ground state's moments on uranium are the spins alone, without the orbital moments that spin–orbit coupling brings. The real moments on uranium, and their order, may be quite different, or they may vanish.", "r²SCAN puts the filled 5f levels of uranium too high and the empty ones too low, so the real gap may be much wider than r²SCAN's.", "The ground state's two gaps alone don't show whether spin–orbit coupling has inverted the bands.", "With spin–orbit coupling a gap in r²SCAN+rVV10 is usually too narrow, unless the bands are inverted, so it needn't be nearer the real one than the gap without.", "r²SCAN+rVV10 can choose the wrong magnetic order, or give one to a crystal that really has none."], "caution": "Some of these results are doubtful; see the notes after them.", "values": {"refractive_index_at_long_wavelengths": 2.87, "electronic_permittivity": 8.22, "refractive_index_at_589_nm": 3.15, "refractive_index_at_589_nm_by_polarisation": {"along a": 3.05, "along b": 3.26, "along c": 3.12}, "birefringence_at_long_wavelengths": 0.172, "birefringence_at_589_nm": 0.215, "abbe_number": null, "onset_of_direct_absorption_at_1_per_μm_eV": 1.07, "onset_above_band_gap_eV": 0.12, "onset_of_direct_absorption_at_10_per_μm_eV": 2.47, "direct_absorption_at_589_nm_per_μm": 4.5, "efficiency_of_an_ideal_solar_cell_0.5_μm_thick_by_direct_absorption_percent": 25.6}, "structure": {"cell": {"a": 8.865, "b": 12.27, "c": 4.092}, "sites": [["Tl", "2a", 0, 0, 0], ["Tl", "4f", 0.25, 0.25, 0.5], ["U", "2b", 0.5, 0, 0], ["S", "4h", 0.2973, 0, 0.5], ["S", "4i", 0, 0.2943, 0]], "relaxed_in": "r²SCAN+rVV10", "starting_structure": "a calculated one from the Alexandria database"}, "ground_state": {"method": "r²SCAN+rVV10", "program": "dft", "energy_above_hull_meV_per_atom": 32, "magnetic_order": "antiferromagnetic"}, "notes_on_the_results": {"notes": ["Spin–orbit coupling takes much of r²SCAN+rVV10's gap, so this spectrum, which lacks it, may be far from the real one.", "Every transition is moved up by 0.61 eV, which makes the least direct gap 1.02 eV, as in HSE06. The band gap in HSE06 is 0.95 eV, and without phonons nothing is absorbed between the two.", "The transition across r²SCAN+rVV10's least direct gap is weak: its Kane energy 2|p|²/m is 0.05 eV, as a mean over polarisations (0.00 along a, 0.14 along b and 0.00 along c). That is summed over the 2 transitions within about 0.03 eV of the lowest. The first transition at that point whose mean Kane energy is 1 eV or more lies 2.61 eV higher.", "The polarisations' onsets lie close together: their spread, from where one reaches 1 per μm to where all do, is 0.05 eV.", "Up to 8 eV, the mean ε₂, smoothed by 0.1 eV, has peaks of 0.98 at 1.2 eV and 14 at 4.9 eV.", "Light of 589 nm lies above the direct gap, so the index there is the real part of a complex one, which we haven't tested and which can change fast with the wavelength. The mean index rises by 0.1065 from 656 to 486 nm, for an Abbe number of 20.2, which doesn't count, since the crystal absorbs at or near those wavelengths.", "Sunlight (AM1.5G) offers 51.1 mA/cm² above the band gap of 0.95 eV, of which a film 500 nm thick on a mirror, with no reflection at its front, absorbs 42.5 by direct transitions. With only the radiative loss of a perfect absorber with that gap, a film's efficiency would be 25.6%. That is as uncertain as the absorption near the edge.", "The shift exceeds the gap that it corrects, so the strength of the absorption near the edge is uncertain. Where that absorption is strong, the index is uncertain too, even at long wavelengths. In a magnet one shift for all transitions is crude, and those within an ion's own shell, which colour many such crystals, are missing. With Tl and uranium, spin–orbit coupling could lower the edge by anything from almost nothing to about 1.2 eV, and no value from this spectrum is corrected for that. If p, d or f levels of Tl and uranium form a band edge, spin–orbit coupling mixes them, which can brighten a weak or forbidden transition, though not one that parity forbids. r²SCAN+rVV10 misplaces the f levels of uranium, so the transitions from or to them are unreliable.", "The remaining notes are on the crystal's structure and ground state.", "Another structure of this formula, one built by analogy with a form of Na₃US₄, in space group P2/c, lies 26 meV per atom below the crystal."]}, "run_times": {"this_property": ["HSE06 single point with band energies, 2 runs (16 atoms, 16 k-points, bands at 4 k-points, spin-polarised): 4.1 to 5.4 min each on 16 vCPUs (AMD EPYC).", "PBEsol+U single point, 2 runs (16 atoms, 2×2×2 k-mesh, spin-polarised): 11 to 27 s each on 4 vCPUs.", "PBEsol+U search for the lowest filling of the orbitals (16 atoms, 2×2×2 k-mesh, spin-polarised, light settings): 45 s on 4 vCPUs (Intel Xeon).", "r²SCAN+rVV10 single point with independent-particle optics, 2 runs (16 atoms, 192 k-points, spin-polarised): 45 s (1 k-point for the optics, 45 empty bands) and 12 min (104 empty bands, k·p interpolation between the k-points) on 16 vCPUs (AMD EPYC).", "Together these used 6.1 vCPU-hours."]}}